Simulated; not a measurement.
{"formula": "Ca4Au5Ga3", "space_group": "Cm", "property": "Mössbauer parameters", "of": {"nucleus": "197Au"}, "method": {"name": "r²SCAN", "program": "dft", "known_error": "Those of linear gold(I) were 11 to 38% too small, and those of square-planar gold(III) up to 1.9 mm/s off, most of all where the measured one is near zero."}, "notes": ["Spin–orbit coupling is left out, which can move the gradients at and beside Au. In our tests it moved some heavy elements' by next to nothing, and Bi's in Bi₂Se₃ by over half.", "Where the asymmetry is near 1, the signs and Vzz's axis say little.", "The line was fitted to shifts from −1.47 to +2.45 mm/s, so one outside that range may be further off."], "caution": "Some of these results are doubtful; see the notes after them.", "structure": {"cell": {"a": 10.727, "b": 4.539, "c": 10.683, "beta": 93.69}, "sites": [["Ca", "2a", 0, 0, 0], ["Ca", "2a", 0.1918, 0, 0.2902], ["Ca", "2a", 0.4894, 0, 0.4969], ["Ca", "2a", 0.7017, 0, 0.7919], ["Au", "2a", 0.1902, 0, 0.5815], ["Au", "2a", 0.4149, 0, 0.8], ["Au", "2a", 0.4847, 0, 0.1933], ["Au", "2a", 0.7131, 0, 0.0781], ["Au", "2a", 0.8944, 0, 0.3093], ["Ga", "2a", 0.298, 0, 0.0093], ["Ga", "2a", 0.7891, 0, 0.5185], ["Ga", "2a", 0.9819, 0, 0.6998]], "relaxed_in": "r²SCAN", "starting_structure": "a guess, made by putting other elements into another crystal's structure, and relaxing or resizing it with learned potentials"}, "values": {"sites": {"Au1": {"isomer_shift_mm_per_s": null, "quadrupole_splitting_mm_per_s": 3.47, "Vzz_1e21_V_per_m2": 32.5, "asymmetry": 0.21, "Vzz_axis": "at 89° to its shortest bond (to Ga)"}, "Au2": {"isomer_shift_mm_per_s": null, "quadrupole_splitting_mm_per_s": 3.53, "Vzz_1e21_V_per_m2": 33.0, "asymmetry": 0.22, "Vzz_axis": "at 88° to its shortest bond (to Ga)"}, "Au3": {"isomer_shift_mm_per_s": null, "quadrupole_splitting_mm_per_s": 0.99, "Vzz_1e21_V_per_m2": 9.22, "asymmetry": 0.29, "Vzz_axis": "at 32° to its shortest bond (to Ga)"}, "Au4": {"isomer_shift_mm_per_s": null, "quadrupole_splitting_mm_per_s": 2.49, "Vzz_1e21_V_per_m2": 21.1, "asymmetry": 0.86, "Vzz_axis": "at 84° to its shortest bond (to Ga)"}, "Au5": {"isomer_shift_mm_per_s": null, "quadrupole_splitting_mm_per_s": -2.19, "Vzz_1e21_V_per_m2": -18.6, "asymmetry": 0.85, "Vzz_axis": "towards a neighbouring Ga"}}}, "ground_state": {"method": "r²SCAN", "program": "dft", "energy_above_hull_meV_per_atom": 1, "magnetic_order": "none"}, "notes_on_the_results": {"notes": ["The parameters are for atoms at rest. Velocities are for the γ ray of 77.3 keV. The splitting has the sign of eQVzz, for the ground level's tabulated quadrupole moment Q of +547 mb (Stone, IAEA, INDC(NDS)-0833, 2021). A site's number counts its element's sites in the structure's order.", "At Au1 the isomer shift comes out as +4.87 mm/s.", "At Au2 the isomer shift comes out as +4.90 mm/s.", "At Au3 the isomer shift comes out as +4.48 mm/s.", "At Au4 the isomer shift comes out as +4.81 mm/s.", "At Au4, a coarser mesh of k-points changes the quadrupole splitting by 0.12 mm/s.", "At Au5 the isomer shift comes out as +4.90 mm/s.", "By Löwdin's projections in the DFT code, Au1's d orbitals hold 9.62 electrons, and dxy + dx²−y² − (dxz + dyz)/2 − dz² is −0.07, with z along the axis of Vzz; Au2's d orbitals hold 9.62 electrons, and dxy + dx²−y² − (dxz + dyz)/2 − dz² is −0.07, with z along the axis of Vzz; Au4's d orbitals hold 9.65 electrons, and dxy + dx²−y² − (dxz + dyz)/2 − dz² is −0.04, with z along the axis of Vzz. These counts move charge from anions to cations, so they compare only between sites with like neighbours, and to about 0.03 electron. A positive imbalance makes Vzz more positive, but uneven p orbitals, which aren't counted, often outweigh it.", "The isomer shift is against a source in Pt, from the density at the nucleus by a straight line that is fitted to the measured shifts of 12 sites. It misses those by nearly a fifth of their range, so the shift isn't given as a value."]}, "run_times": {"this_property": ["r²SCAN single point with electric field gradients (12 atoms, 800 k-points): 30 s on 16 vCPUs (AMD EPYC).", "r²SCAN single point with electric field gradients on a coarser k-mesh as a check (12 atoms, 384 k-points): 3.0 min on 4 vCPUs (Intel Xeon).", "r²SCAN single point (12 atoms, 384 k-points): 24 s on 16 vCPUs (AMD EPYC).", "Together these used 27 vCPU-minutes."]}}